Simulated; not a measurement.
{"formula": "BaSbO2Cl", "space_group": "Cmcm", "property": "point defect", "of": {"defect": "K on Ba's site"}, "method": {"name": "HSE06 supercell at one k-point, with the atoms held where r²SCAN left them after a search in PBEsol, and corrected for its size", "program": "VASP 6.6.1, with our DFT code for the band gap and the permittivities, and pydefect 0.10.1 for the correction", "known_error": "Only two deep acceptors' levels were checked, which were 0.06 and 0.13 eV deeper than measured; it binds localised holes less deeply than our study in r²SCAN, by up to 2 eV in the widest gaps."}, "notes": ["Charges from +1 to −1 were calculated, in a supercell of 60 atoms whose images lie 11.1 Å apart. There, at one mean-value k-point, away from Γ, VASP relaxed nine defect structures with PBEsol, and then, with r²SCAN, the best at each charge that the defect held. A relaxation stops, often at its first step in the second functional, once it is predicted to gain under 4 meV more in the first or 8 meV in the second, and that gain is counted. One that runs out of steps may have up to 50 meV left. The size correction (after Kumagai and Oba) uses a static permittivity of 9.1 to 12.3 by axis.", "Only the nearest neighbours are listed, so longer bonds may be left out.", "The remaining notes are on the crystal's structure and ground state.", "The gap in r²SCAN is typically 20 to 30% too narrow, by our tests."], "caution": "Some of these results are doubtful; see the notes after them.", "structure": {"cell": {"a": 5.88, "b": 12.924, "c": 5.544}, "sites": [["Ba", "4c", 0, 0.1278, 0.25], ["Sb", "4c", 0, 0.4311, 0.25], ["O", "8e", 0.2837, 0, 0], ["Cl", "4c", 0, 0.7518, 0.25]], "relaxed_in": "r²SCAN", "starting_structure": "a measured one from the Crystallography Open Database"}, "values": {"host_band_gap_eV": 3.98, "stable_charges": [0, -1], "further_charges_may_be_stable": true, "transition_levels": [{"charges": "0/-1", "above_valence_band_eV": null, "below_conduction_band_eV": null}]}, "ground_state": {"method": "r²SCAN", "program": "our DFT code", "energy_above_hull_meV_per_atom": 0, "magnetic_order": "none"}, "notes_on_the_results": {"notes": ["VASP then ran HSE06 on two of the defect's structures and on the perfect cell, with the atoms held. Those are the states that were stable in r²SCAN or might become so, and the hybrid hasn't tested any other charge. The valence-band top is the perfect cell's highest level, moved by r²SCAN's step from its k-point to the true top, and the gap of 4.0 eV is HSE06's by our DFT code. These values leave out spin–orbit coupling, which narrows the ground state's gap by 0.02 eV.", "As the Fermi level rises through the gap, the defect's charge goes from 0 to −1. (0/−1) isn't settled: at a charge of 0, the study in r²SCAN, with self-interaction taken out, traps its hole, and the hybrid binds it less than that study does, and by under 0.6 eV if at all, on a structure from that study. It isn't known whether the defect can turn positive.", "Counting from the valence-band top, the study from r²SCAN's energies, in the same gap, has (0/−1) at 0.86 eV. That study's energy at a charge of 0 isn't plain r²SCAN's, whose self-interaction tends to spread a carrier. The trapped hole's energy is taken from its orbital, as calculated in the same structure without that carrier.", "At a charge of −1, it has 4 O at 2.81 Å and 4 Cl at 3.19 to 3.43 Å, where Ba had 4 O at 2.73 Å and 4 Cl at 3.18 to 3.35 Å.", "With self-interaction taken out, the study in r²SCAN traps a hole 0.86 eV from the valence-band top, at a charge of 0. Methods can differ by half an eV or more on such a carrier, even on one structure.", "These further numbers aren't settled. A state at a charge of 0 isn't counted, since a carrier is bound less than in r²SCAN with its self-interaction taken out. If it is counted, then by HSE06's own states, at 0 and −1, (0/−1) lies 0.45 eV above the valence-band top.", "No starting structure put a second hole into the first one's distortion, so a state with two may lie lower than any here, which would deepen its level or add one.", "HSE06 often makes so wide a gap too narrow, by a few tenths of an eV or, in the widest, by over 2 eV, so levels may lie further from one edge or both than is given, and one just inside the true gap may be missed."]}, "run_times": {"this_property": ["Our DFT code, r²SCAN single point (10 atoms, 48 k-points): 7 s on 4 vCPUs (AMD EPYC).", "Our DFT code, HSE06 single point with band energies (10 atoms, 36 k-points, bands at 3 k-points): 43 s on 16 vCPUs (AMD EPYC).", "Our DFT code, r²SCAN single point with band energies (10 atoms, 90 k-points, bands at 4 k-points): 10 s on 4 vCPUs (AMD EPYC).", "Our DFT code, r²SCAN DFPT Γ-point phonons, permittivity and Born charges with their ground state (10 atoms, 48 k-points, further k-points of its own for the field's response): 26 s on 16 vCPUs (AMD EPYC).", "pydefect, finite-size charge corrections, 17 runs: 2 to 4 s each on 4 vCPUs, summing to 45 s.", "Its runs, timed or not, include those on the perfect crystal, and the semilocal search for the defect's structures."]}}